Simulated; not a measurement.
{"formula": "Rb2Hg2SnTe4", "space_group": "C2/m", "property": "point defect", "of": {"defect": "Hg on Sn's site"}, "method": {"name": "HSE06 supercell at one k-point, with the atoms held where r²SCAN+rVV10 left them after a search in PBEsol, and corrected for its size", "program": "VASP 6.6.1, with our DFT code for the band gap and the permittivities, and pydefect 0.10.1 for the correction"}, "notes": ["Charges from +2 to −2 were calculated, in a supercell of 54 atoms whose images lie 12.1 Å apart. There, at one mean-value k-point, away from Γ, VASP relaxed 19 defect structures with PBEsol, and then, with r²SCAN+rVV10, the best at each charge that the defect held. A relaxation stops, often at its first step in the second functional, once it is predicted to gain under 4 meV more in the first or 8 meV in the second, and that gain is counted. One that runs out of steps may have up to 50 meV left. The size correction (after Kumagai and Oba) uses a static permittivity of 11 to 76 by axis.", "An electron that might trap itself beside it wasn't sought. Only the nearest neighbours are listed, so longer bonds may be left out."], "caution": "The crystal's structure or ground state is in some doubt; see the notes after the results.", "values": {"host_band_gap_eV": 0.75, "stable_charges": [0], "transition_levels": []}, "structure": {"cell": {"a": 17.044, "b": 4.646, "c": 8.559, "beta": 109.46}, "sites": [["Rb", "4i", 0.1297, 0, 0.5712], ["Hg", "4i", 0.334, 0, 0.0225], ["Sn", "2a", 0, 0, 0], ["Te", "4i", 0.2006, 0, 0.1894], ["Te", "4i", 0.4922, 0, 0.2533]], "relaxed_in": "r²SCAN+rVV10", "starting_structure": "a calculated one from the Alexandria database"}, "ground_state": {"method": "r²SCAN+rVV10", "program": "our DFT code", "energy_above_hull_meV_per_atom": 28, "magnetic_order": "none"}, "notes_on_the_results": {"notes": ["VASP then ran HSE06 on two of the defect's structures and on the perfect cell, with the atoms held. Those are the states that were stable in r²SCAN or might become so, and the hybrid hasn't tested any other charge. The valence-band top is the perfect cell's highest level, moved by r²SCAN's step from its k-point to the true top, and the gap of 0.7 eV is HSE06's by our DFT code. These values leave out spin–orbit coupling, which hardly changes the ground state's gap.", "The defect is neutral at every Fermi level, with no level found in the gap. No positive state was found to be stable in the gap (though the crossing (+2/0) lies only 0.13 eV inside the valence band). No negative state was found to be stable in the gap.", "Counting from the valence-band top, the study from r²SCAN+rVV10's energies, in the same gap, has no level in the gap.", "At a charge of 0, it has 4 Te at 2.78 to 3.39 Å and 4 Hg at 3.43 to 3.88 Å, where Sn had 6 Te at 3.21 to 3.26 Å and 4 Hg at 3.71 Å (of which 2 Te are now 3.66 to 4.17 Å away), and lies 0.6 Å off the site, and one Hg atom has moved 0.7 Å towards the defect's site.", "The remaining notes are on the crystal's structure and ground state.", "In r²SCAN+rVV10, a gap as narrow as this crystal's is often half the real one, or less."], "on_the_method": {"known_error": "This sort of defect wasn't checked systematically, but donors' levels deeper than 0.1 eV were 0.3 eV from measured ones on average, and anion vacancies' 0.5 eV."}}, "run_times": {"this_property": ["Our DFT code, r²SCAN single point, 2 runs (9 atoms): 14 s (36 k-points) and 34 s (135 k-points) on 4 vCPUs (Intel Xeon).", "Our DFT code, r²SCAN single point with band energies, 2 runs (9 atoms, 80 k-points): 13 s (bands at 63 k-points) and 17 s (bands at 142 k-points) on 16 vCPUs (Intel Xeon).", "Our DFT code, r²SCAN single point with band energies, 2 runs (9 atoms, 80 k-points): 36 s (bands at 4 k-points) and 46 s (bands at 30 k-points) on 4 vCPUs (Intel Xeon).", "Our DFT code, HSE06 single point with band energies (9 atoms, 72 k-points, bands at 7 k-points): 3.4 min on 32 vCPUs (Intel Xeon).", "Our DFT code, r²SCAN DFPT Γ-point phonons, permittivity and Born charges with their ground state (9 atoms, 80 k-points, 640-point k-mesh for the density and further k-points of its own for the field's response): 5.3 min on 16 vCPUs (Intel Xeon).", "Our DFT code, r²SCAN DFPT Γ-point phonons with their ground state (9 atoms, 288 k-points): 3.2 min on 16 vCPUs (Intel Xeon).", "pydefect, finite-size charge corrections, 26 runs: 2 to 6 s each on 4 vCPUs (AMD EPYC), summing to 79 s.", "Its runs, timed or not, include those on the perfect crystal, and the semilocal search for the defect's structures."]}}